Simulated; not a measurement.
{"formula": "Sr2Ir5Ga4", "space_group": "Fmmm", "property": "relaxed structure and formation energy", "method": {"name": "r²SCAN", "program": "our DFT code", "known_error": "On alloys and other crystals with few anions or none in our tests, it missed measured formation enthalpies by 0.05 eV per atom and volumes by 1.5% on average. Its competing phases and elements may have used any of our builds. Put on one zero, their energies agreed within 0.13 meV per atom in nine of ten, but about one magnetic run in fifty ended in another state."}, "notes": ["A learned potential took the relaxation's first steps, and DFT finished it. No distortion of lower symmetry was looked for, except any that an order of spins or orbitals brings, so the crystal may be unstable against one.", "The values with spin–orbit coupling rest on a further run, with no atom moved. All the others leave it out. In our tests on six compounds, our DFT code and VASP differed by 0.01 eV per atom on average in the coupling's effect on the formation energy.", "The hull is built from a list of measured and predicted phases of these elements, in the same method. Most of those were relaxed by a learned potential and then loosely by DFT, which in a few left the potential's cell as it was.", "In our tests the cohesive energies of 22 transition metals missed by 0.4 eV per atom on average, and a compound carries its elements' errors in proportion.", "The states at the Fermi level are averaged over about 0.1 eV.", "A label such as Ir1 counts that element's sites, in the structure's order.", "The formation energy is relative to fcc Sr (ferromagnetic in r²SCAN, unlike the real metal; the moments lower that metal by about 8 meV per Sr atom), fcc Ir and α-Ga.", "Our list of phases has no other structure of this formula, so none was compared."], "structure": {"cell": {"a": 5.757, "b": 9.881, "c": 14.675}, "sites": [["Sr", "8i", 0, 0, 0.3729], ["Ir", "4a", 0, 0, 0], ["Ir", "8e", 0.25, 0.25, 0], ["Ir", "8f", 0.25, 0.25, 0.25], ["Ga", "16m", 0, 0.1594, 0.1302]], "relaxed_in": "r²SCAN", "before_relaxation": {"source": "a calculated one from the Alexandria database", "space_group": "Fmmm", "cell": {"a": 5.76, "b": 9.874, "c": 15.074}, "sites": [["Sr", "8i", 0, 0, 0.3729], ["Ir", "4a", 0, 0, 0], ["Ir", "8e", 0.25, 0.25, 0], ["Ir", "8f", 0.25, 0.25, 0.25], ["Ga", "16m", 0, 0.1612, 0.13]]}}, "values": {"formation_energy_eV_per_atom": -0.551, "energy_above_hull_meV_per_atom": 62, "cohesive_energy_eV_per_atom": 5.15, "band_gap_eV": 0.0, "states_at_fermi_level_per_eV_per_atom": 0.57, "unenhanced_sommerfeld_coefficient_mJ_per_K2_per_mol_of_atoms": 1.35, "density_g_per_cm3": 11.26, "volume_Å3_per_atom": 18.97, "magnetic_order": "none", "formation_energy_with_spin_orbit_eV_per_atom": -0.534, "band_gap_with_spin_orbit_eV": 0.0, "states_at_fermi_level_with_spin_orbit_per_eV_per_atom": 0.6, "dimensions_of_bonding": 3, "is_polar": false, "nearest_neighbours_Å": {"Ir–Ga": 2.44, "Sr–Ga": 3.28}, "neighbours": {"Sr": "8 Ga (4 at 3.28, 2 at 3.37 and 2 at 3.89 Å), 10 Ir (4 at 3.38, 4 at 3.41 and 2 at 3.43 Å) and 1 Sr at 3.73 Å", "Ir1": "4 Ga at 2.48 Å, 4 Ir at 2.86 Å and 4 Sr at 3.43 Å [icosahedron]", "Ir2": "4 Ga at 2.55 Å, 4 Ir (2 at 2.86 and 2 at 2.88 Å) and 4 Sr at 3.41 Å", "Ir3": "4 Ga at 2.44 Å, 2 Ir at 2.88 Å and 4 Sr at 3.38 Å", "Ga": "5 Ir (2 at 2.44, 1 at 2.48 and 2 at 2.55 Å), 3 Ga (1 at 3.15 and 2 at 3.39 Å) and 4 Sr (2 at 3.28, 1 at 3.37 and 1 at 3.89 Å) [1 more Ga at 3.82 Å]"}, "lowest_mixture_of_other_formulas": [{"formula": "SrIr2Ga2", "space_group": "Fddd", "share_of_atoms": 0.909, "formation_energy_eV_per_atom": -0.674, "structure_is_by_analogy": true}, {"formula": "Ir", "share_of_atoms": 0.091}], "energy_above_that_mixture_meV_per_atom": 62}, "notes_on_the_results": {"notes": ["No lower state came from starting with parallel or opposed spins."]}, "run_times": {"relaxation_and_ground_state": ["The learned potential PET-MAD, first guess at the structure, which DFT may not use (11 atoms): 17 s on 4 vCPUs (AMD EPYC).", "Our DFT code, r²SCAN single point, 7 runs (11 atoms): from 10 s (144 k-points, light settings) to 28 s (448 k-points) on 4 vCPUs (AMD EPYC), summing to 1.9 min.", "Our DFT code, r²SCAN single point, 5 runs (spin-polarised, light settings): from 10 s (11 atoms, 144 k-points) to 33 s (22 atoms, 96 k-points) on 16 vCPUs (AMD EPYC), summing to 91 s.", "Our DFT code, r²SCAN relaxation, 2 runs (11 atoms): 13 s (192 k-points, 5 steps) and 20 s (448 k-points, 4 steps) on 16 vCPUs (AMD EPYC).", "Our DFT code, r²SCAN single point with band energies (11 atoms, 245 k-points, bands at 198 k-points): 15 s on 16 vCPUs (AMD EPYC).", "Our DFT code, r²SCAN single point with density of states (11 atoms, 5×5×5 k-mesh, 10×10×10 k-mesh for the density of states): 10 s on 16 vCPUs (AMD EPYC).", "Our DFT code, r²SCAN+SOC single point with density of states (11 atoms, 5×5×5 k-mesh, 10×10×10 k-mesh for the density of states): 41 s on 16 vCPUs (AMD EPYC).", "Together these used 60 vCPU-minutes."]}}